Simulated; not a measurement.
{"material": "amorphous SiO₂/largely crystalline HfO₂ with an oxide layer of 50% C and 50% Ta", "family": "dipole layers between amorphous silica and largely crystalline hafnia", "design": {"dopant": "Ta", "codopant": "C", "share": 50}, "added_cations_1e14_per_cm2": {"C": 3.63, "Ta": 3.63}, "method": "Learned potentials made this structure. NEP89 quenched the two films, and PET-MAD relaxed them, and then, with every mass set to 25 u, melted the middle of the stack at 5000 K, held it at 3200 K for 4.5 ps, cooled it to 1400 K in 9 ps and then to 100 K, and relaxed it. r²SCAN at 500 eV (PAW, Γ point, dipole correction) then relaxed it for up to 12 steps, towards 0.12 eV/Å. Atoms tagged 0 stayed where the potentials put them, and those tagged 2 moved as one body. The undoped stacks' and crystalline oxides' values were calculated beforehand in the DFT code, with the same PAW files. A threshold shift is the vacuum step of a blank, which is the same stack with a layer of HfO₂, less this stack's. In trials with C alone, no chain of bonds joined the silica to the hafnia in 12 of 16 cells. The shift of such a cell is that of two separate faces with the oxide between them, and not of a bonded gate stack. About half of the carbon was free CO₂.", "check_against_measurements": "This method missed its check: for six elements, differences between mean shifts were 0.32 V off, where 0.25 was allowed and predicting no change gives 0.44. That supports a large change's direction, and not its size. The other quantities are unchecked.", "limits": "There is no silicon channel, gate metal or fixed charge, and the layer was put at the interface by hand. The potentials have no explicit long-range electrostatics. PET-MAD's energies favour large dipoles more than r²SCAN's do, so it probably exaggerates differences between layers. The slab's free faces can set its gap. The melt's height is fixed by an assumed volume for each oxide, which the added thickness mostly repeats.", "note": "This is one small glass. Its step scatters from glass to glass by 0.6 to 1.2 V, depending on the layer, so only the mean of many is a prediction. A state's shares are as the DFT code divides it among the atoms, and another division would give other shares.", "zero_of_the_shifts": "The blank only adds HfO₂ to HfO₂, which should shift nothing, yet its vacuum step lies 0.26 ± 0.05 V from that of the stack with no layer, for an unknown cause. So the zero of these shifts is unsure by about that much, and those from the blank were mostly more negative than the measured ones.", "threshold_shift_of_all_cells_V": {"mean": -0.28, "standard_error": 0.088, "cells": 122, "mean_from_the_stack_with_no_layer": -0.017}, "r2SCAN": {"vacuum_step_hafnia_less_silica_eV": -1.758, "slab_gap_eV": 4.2, "highest_filled_state_shares": {"O": 0.95, "Si": 0.03, "Hf": 0.01, "C": 0.01, "Ta": 0.0}, "lowest_empty_state_shares": {"O": 0.34, "Si": 0.0, "Hf": 0.09, "C": 0.01, "Ta": 0.56}, "threshold_shift_V": 0.14, "largest_force_left_eV_per_angstrom": 0.114, "dopants": {"C": {"effective_coordination_number": 2.42, "oxygen_bond_angstrom": 1.215, "share_of_its_oxygens_on_Si": 0.1, "share_of_its_oxygens_on_Hf": 0.4}, "Ta": {"effective_coordination_number": 4.52, "oxygen_bond_angstrom": 1.904, "share_of_its_oxygens_on_Si": 0.22, "share_of_its_oxygens_on_Hf": 0.61}}, "Si_O_Si_bridges": 46, "oxygens_on_one_Si": 5, "O_O_bonds": 0}, "structure_from_the_learned_potentials": {"cell_angstrom": [10.5, 10.5, 30.0], "elements": "O O O O O O Si Si O Si Si O Si Si O O O Si O O O O O Si O Si O O O O O O Si O O Si Si Si O Si O O O O Si O O O Si O O Si Si Si O Si O O O Si O Si O O O Si O O O Si O O O Hf O Hf O O Hf O O O O O Hf Hf O O O O O O Hf O Hf O O O O Hf O O O O O O Hf Hf Hf Hf O O Hf O O O Hf Hf O O O Hf O O O Hf Hf Hf O Hf O O O Hf Hf O O Hf O O O O O Hf C Ta O O Ta O C O O O O O O O O Ta Ta O O C C O O O O O", "tags": "01001011010111000000111110000110010111011001010100001110001000111111111121122112221212221211211211112221111212112222212221212222212112111211211111111111111111111111111111", "positions_angstrom": [[6.141, 8.973, 7.426], [10.124, 3.835, 12.173], [9.391, 1.949, 9.186], [10.166, 5.298, 6.38], [0.975, 7.956, 10.151], [6.963, 2.756, 8.539], [8.338, 3.195, 9.281], [1.838, 0.463, 13.108], [1.742, 6.793, 5.608], [4.51, 8.665, 10.587], [8.683, 5.002, 6.986], [8.647, 0.473, 11.222], [8.538, 3.601, 12.299], [1.931, 6.146, 13.869], [5.403, 3.307, 6.581], [3.148, 7.397, 7.785], [1.824, 9.548, 8.109], [3.17, 6.574, 6.38], [3.683, 3.306, 8.559], [4.172, 9.455, 9.175], [5.693, 9.162, 11.592], [8.167, 2.234, 13.118], [6.854, 5.792, 10.663], [3.449, 3.47, 10.218], [4.838, 7.225, 10.026], [0.199, 6.823, 6.13], [8.494, 9.266, 6.702], [4.538, 7.1, 5.652], [6.724, 8.22, 5.131], [3.913, 2.189, 11.077], [1.372, 1.99, 12.769], [7.877, 6.436, 6.765], [0.592, 8.653, 8.696], [1.909, 3.71, 10.763], [10.077, 9.801, 9.18], [9.02, 0.418, 9.653], [1.604, 8.348, 11.615], [6.496, 8.521, 12.917], [7.638, 0.006, 8.94], [7.145, 6.256, 12.202], [5.976, 8.808, 14.517], [3.407, 5.007, 6.632], [8.854, 4.558, 8.56], [1.327, 7.188, 12.756], [5.357, 8.448, 6.069], [7.804, 4.926, 12.887], [4.016, 9.436, 6.411], [2.966, 8.232, 17.59], [8.147, 7.855, 5.92], [7.968, 3.675, 6.301], [6.979, 1.038, 6.593], [7.304, 10.127, 7.414], [4.552, 1.58, 12.442], [5.373, 5.752, 10.015], [6.053, 1.238, 11.934], [4.506, 4.257, 7.547], [0.11, 7.644, 7.532], [5.345, 5.358, 8.461], [7.941, 7.695, 12.44], [3.329, 9.028, 7.86], [9.567, 7.525, 5.152], [6.842, 2.643, 6.929], [7.96, 3.374, 10.817], [7.718, 6.307, 17.086], [3.185, 8.51, 11.477], [7.573, 0.89, 12.366], [4.352, 4.72, 10.74], [1.331, 0.096, 14.652], [5.806, 6.903, 12.837], [1.206, 3.527, 12.238], [1.119, 9.817, 12.182], [3.461, 0.426, 12.907], [10.363, 3.546, 24.867], [3.265, 9.134, 19.306], [1.146, 7.818, 19.479], [10.362, 10.236, 23.342], [5.112, 9.118, 23.055], [6.046, 4.127, 16.706], [5.12, 6.51, 20.699], [5.111, 6.396, 22.855], [5.112, 3.866, 23.046], [6.86, 3.547, 24.865], [3.389, 0.126, 21.238], [8.612, 9.121, 23.049], [5.136, 1.1, 20.714], [6.862, 4.985, 23.336], [10.364, 6.352, 24.807], [10.36, 1.103, 24.819], [3.651, 2.781, 16.857], [1.611, 9.116, 23.05], [10.339, 5.664, 21.176], [8.108, 5.348, 19.042], [1.611, 7.644, 24.439], [3.467, 7.715, 20.699], [3.443, 3.876, 18.63], [8.613, 3.871, 23.053], [8.174, 2.675, 19.062], [1.786, 4.632, 13.297], [5.246, 6.545, 15.401], [6.944, 9.109, 19.38], [5.119, 1.145, 22.858], [8.612, 6.399, 22.853], [3.359, 8.792, 24.869], [6.819, 10.443, 21.104], [2.793, 2.611, 20.022], [1.717, 10.415, 19.286], [5.536, 6.1, 17.342], [1.612, 2.397, 24.444], [8.515, 6.508, 20.75], [5.111, 7.645, 24.442], [1.915, 5.301, 19.002], [5.252, 2.549, 19.236], [10.364, 4.983, 23.336], [3.362, 6.35, 24.811], [1.616, 6.394, 22.853], [10.36, 8.794, 24.866], [3.362, 10.23, 23.341], [10.355, 9.455, 19.054], [6.861, 6.353, 24.81], [6.862, 8.794, 24.868], [8.613, 1.151, 22.858], [1.505, 1.32, 20.768], [1.614, 3.864, 23.049], [8.852, 8.02, 19.494], [3.363, 3.544, 24.866], [3.363, 4.982, 23.336], [8.611, 7.649, 24.438], [5.113, 2.399, 24.44], [3.364, 1.102, 24.81], [8.681, 1.358, 20.661], [1.608, 1.144, 22.861], [5.538, 7.503, 18.826], [4.327, 4.654, 14.679], [6.862, 10.237, 23.343], [1.71, 6.726, 17.406], [10.31, 10.324, 21.089], [6.888, 5.128, 21.164], [8.612, 2.398, 24.444], [3.446, 5.23, 21.229], [10.36, 2.392, 20.741], [6.866, 1.104, 24.818], [3.558, 5.604, 17.269], [6.85, 2.488, 21.197], [1.732, 6.317, 20.716], [9.565, 7.174, 14.594], [6.782, 3.646, 19.709], [6.021, 1.261, 15.803], [6.795, 7.715, 20.977], [0.045, 9.999, 15.961], [3.532, 6.596, 14.01], [8.623, 5.854, 17.849], [5.05, 10.138, 19.273], [8.533, 10.474, 19.155], [10.474, 2.84, 15.679], [4.709, 2.448, 13.799], [8.764, 10.41, 15.559], [9.238, 6.086, 14.723], [9.846, 5.852, 17.686], [6.832, 9.315, 17.218], [6.887, 10.096, 15.566], [5.034, 2.953, 15.659], [1.421, 6.339, 15.402], [0.237, 8.471, 17.064], [0.524, 3.005, 16.679], [4.396, 5.915, 14.705], [1.092, 3.192, 17.675], [0.101, 0.479, 17.457], [9.889, 8.292, 14.464], [5.212, 4.996, 19.178], [7.438, 10.101, 13.34]]}, "structure_after_r2SCAN": {"cell_angstrom": [10.5, 10.5, 30.0], "elements": "O O O O O O Si Si O Si Si O Si Si O O O Si O O O O O Si O Si O O O O O O Si O O Si Si Si O Si O O O O Si O O O Si O O Si Si Si O Si O O O Si O Si O O O Si O O O Si O O O Hf O Hf O O Hf O O O O O Hf Hf O O O O O O Hf O Hf O O O O Hf O O O O O O Hf Hf Hf Hf O O Hf O O O Hf Hf O O O Hf O O O Hf Hf Hf O Hf O O O Hf Hf O O Hf O O O O O Hf C Ta O O Ta O C O O O O O O O O Ta Ta O O C C O O O O O", "tags": "01001011010111000000111110000110010111011001010100001110001000111111111121122112221212221211211211112221111212112222212221212222212112111211211111111111111111111111111111", "positions_angstrom": [[6.141, 8.973, 7.426], [10.138, 3.768, 12.113], [9.391, 1.949, 9.186], [10.166, 5.298, 6.38], [0.978, 7.879, 10.087], [6.963, 2.756, 8.539], [8.339, 3.193, 9.273], [1.936, 0.399, 12.915], [1.742, 6.793, 5.608], [4.552, 8.641, 10.546], [8.683, 5.002, 6.986], [8.737, 0.471, 11.211], [8.551, 3.578, 12.278], [2.001, 6.011, 13.675], [5.403, 3.307, 6.581], [3.148, 7.397, 7.785], [1.824, 9.548, 8.109], [3.17, 6.574, 6.38], [3.683, 3.306, 8.559], [4.172, 9.455, 9.175], [5.698, 9.182, 11.562], [8.155, 2.226, 13.102], [6.908, 5.714, 10.613], [3.456, 3.508, 10.181], [5.021, 7.269, 9.932], [0.199, 6.823, 6.13], [8.494, 9.266, 6.702], [4.538, 7.1, 5.652], [6.724, 8.22, 5.131], [3.971, 2.232, 11.002], [1.412, 1.892, 12.553], [7.877, 6.436, 6.765], [0.592, 8.653, 8.696], [1.895, 3.693, 10.642], [10.077, 9.801, 9.18], [9.031, 0.419, 9.633], [1.649, 8.243, 11.525], [6.525, 8.488, 12.824], [7.638, 0.006, 8.94], [7.207, 6.229, 12.128], [6.044, 8.778, 14.412], [3.407, 5.007, 6.632], [8.854, 4.558, 8.56], [1.333, 7.051, 12.609], [5.357, 8.448, 6.069], [7.844, 4.918, 12.863], [4.016, 9.436, 6.411], [3.133, 8.091, 17.237], [8.147, 7.855, 5.92], [7.968, 3.675, 6.301], [6.979, 1.038, 6.593], [7.304, 10.127, 7.414], [4.633, 1.52, 12.285], [5.411, 5.753, 10.002], [6.133, 1.212, 11.762], [4.506, 4.257, 7.547], [0.11, 7.644, 7.532], [5.345, 5.358, 8.461], [7.981, 7.683, 12.346], [3.329, 9.028, 7.86], [9.567, 7.525, 5.152], [6.842, 2.643, 6.929], [7.953, 3.344, 10.808], [7.893, 6.336, 16.71], [3.234, 8.332, 11.408], [7.624, 0.891, 12.298], [4.32, 4.787, 10.725], [1.515, 0.1, 14.476], [5.846, 6.879, 12.7], [1.212, 3.44, 12.106], [1.196, 9.725, 12.053], [3.546, 0.341, 12.667], [10.618, 3.379, 24.473], [3.654, 8.957, 18.907], [1.267, 7.544, 19.085], [10.616, 10.069, 22.948], [5.366, 8.951, 22.66], [6.253, 4.097, 16.444], [5.343, 6.399, 20.35], [5.366, 6.229, 22.461], [5.367, 3.699, 22.651], [7.114, 3.38, 24.47], [3.679, -0.091, 20.865], [8.866, 8.954, 22.655], [5.34, 1.039, 20.314], [7.116, 4.818, 22.941], [10.619, 6.185, 24.413], [10.614, 0.936, 24.424], [3.804, 2.751, 16.684], [1.865, 8.949, 22.656], [10.558, 5.461, 20.808], [8.291, 5.278, 18.613], [1.865, 7.477, 24.044], [3.643, 7.535, 20.328], [3.721, 3.836, 18.453], [8.867, 3.704, 22.659], [8.494, 2.584, 18.671], [1.858, 4.485, 13.172], [5.296, 6.491, 15.142], [7.206, 9.016, 19.086], [5.374, 0.978, 22.464], [8.866, 6.231, 22.458], [3.613, 8.625, 24.475], [7.035, 10.322, 20.748], [3.207, 2.338, 19.742], [2.018, 10.143, 18.94], [5.727, 6.072, 17.035], [1.866, 2.23, 24.049], [8.764, 6.35, 20.364], [5.366, 7.478, 24.047], [2.047, 5.046, 18.687], [5.551, 2.486, 18.832], [10.618, 4.816, 22.941], [3.617, 6.182, 24.417], [1.871, 6.226, 22.459], [10.614, 8.626, 24.472], [3.616, 10.063, 22.946], [10.609, 9.3, 18.726], [7.116, 6.186, 24.416], [7.117, 8.627, 24.473], [8.867, 0.984, 22.464], [1.814, 1.085, 20.376], [1.868, 3.697, 22.655], [9.077, 7.899, 19.166], [3.618, 3.376, 24.472], [3.617, 4.815, 22.942], [8.865, 7.481, 24.043], [5.368, 2.232, 24.046], [3.619, 0.934, 24.416], [8.958, 1.258, 20.275], [1.862, 0.977, 22.466], [5.604, 7.508, 18.527], [4.457, 4.566, 14.431], [7.116, 10.069, 22.948], [1.87, 6.579, 17.141], [10.588, 10.146, 20.734], [7.17, 4.974, 20.786], [8.867, 2.231, 24.05], [3.7, 5.015, 20.782], [10.683, 2.191, 20.325], [7.121, 0.937, 24.424], [3.766, 5.512, 17.07], [7.13, 2.364, 20.786], [1.936, 6.134, 20.34], [9.735, 7.288, 14.244], [7.08, 3.539, 19.29], [6.15, 1.211, 15.719], [7.036, 7.551, 20.608], [0.189, 10.009, 15.728], [3.594, 6.474, 13.748], [8.802, 5.832, 17.435], [5.327, 10.12, 18.87], [8.782, 10.351, 18.831], [10.098, 2.81, 15.334], [4.797, 2.305, 13.682], [8.906, 10.466, 15.378], [9.49, 6.175, 14.348], [10.018, 5.813, 17.267], [7.084, 9.174, 16.98], [7.036, 10.08, 15.392], [5.178, 2.892, 15.487], [1.541, 6.198, 15.2], [0.378, 8.429, 16.741], [0.287, 3.004, 16.249], [4.477, 5.825, 14.445], [0.991, 3.192, 17.148], [0.33, 0.433, 17.254], [10.0, 8.425, 14.152], [5.514, 4.947, 18.844], [7.486, 10.093, 13.254]]}, "run_times": ["melt and quench of 2 cells with the learned potential PET-MAD, 64 runs (170 atoms): 2,721 to 7,234 s each on 4 vCPUs (AMD EPYC, Intel Xeon).", "r²SCAN relaxation, 125 runs (170 atoms): 143 to 1,451 s each on 16 vCPUs (AMD EPYC, Intel Xeon).", "HSE06 single point, 4 runs (170 atoms): 526 to 774 s each on 16 vCPUs (AMD EPYC, Intel Xeon)."]}